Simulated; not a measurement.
{"film": "amorphous In₂O₃ (in cells of 150 atoms)", "defect": "a proton", "series": "Protons in whole cells of amorphous oxides, from film to film", "method": "Plane-wave PAW DFT in our DFT code, at the one k-point (¼, ¼, ¼) and at the film's own fixed lattice. r²SCAN found the structures, with the middle of a smooth cutoff at 330 eV in the searches and then at 540 eV. HSE06, DD-PBE0 and HISS are single points at those structures, at 510 eV. DD-PBE0 has 1/ε∞ = 0.238 of exact exchange, by the film's calculated ε∞, and HISS is a double range-separated hybrid. An even number of electrons was relaxed without spin, and then tested for a lower magnetic state in r²SCAN, but not in the hybrids. \"HSE06, relaxed\" has each structure converged again in HSE06. The search alone was at the k-point (½, ½, ½). A site is named by the metals about its O in the perfect film. The proton was relaxed from three starts on every O, and from more on the lower ones, with no anneal of the film. The hydride was relaxed in holes throughout the cell, and again about the lowest. A minimum or a hop wasn't kept if its atoms that move over 0.5 Å are 20 or more, and form a chain across the cell, and so join their own images. A glass can relax for good when it's disturbed. So at low or limiting minima the defect was undone and the film relaxed, and any gain of over 0.05 eV was added back there, and at each minimum that is nearer to that film than to the first. That test can miss a gain, so a low site may still owe some of its depth to one. It can also find a gain that a form hadn't taken, which puts that form too high. At −1, H was also searched throughout the cell as a hydroxyl beside two electrons that metals trap, mostly by drawing two metals together as the O between them made way, or by making room for a lone pair on any Sn, Sb or Ge. That search was at (¼, ¼, ¼), and passed over any form whose undoing left the glass itself lower. Each such form has its own correction for images. It had no hops, so how fast it arises is unknown. The table's energies are r²SCAN single points at 540 eV on the search's structures. An O's lowest minimum may also be one that the search for hops came upon, and the low sites were searched hardest. The cell's lowest were relaxed again at 540 eV. A linear fit of ours, of the hybrids' energies to interatomic distances, then picked any further minima of charge +1 that a hybrid might put under the lowest, and up to three of those were converged too. One was passed over if it lay in another relaxed film, or if its own or a neighbour's undoing showed a gain in r²SCAN, or by that fit one of over half its depth in a hybrid. No value is the fit's. A formation energy has the Fermi level at the same method's conduction edge, with the atoms at rest, counts O from ½O₂ and H from ½H₂, and has Kumagai and Oba's correction for a charge's images, as the mean over the cell's converged structures at that charge. The level is the Fermi level at which the lowest forms that were found at the two charges tie, wherever they lie in the cell. It's counted from that edge, so one in the gap is negative. Lengths, charges and harmonic wavenumbers are r²SCAN's. A metal counts as bonded to O and to H within 2.65 and 2.45 Å for In. A bond to O is broken or made if it passes that by 0.15 Å on both sides.", "film's_making": "The film is modelled by 6 cubic and periodic cells of 150 atoms, with no surface and no hydrogen of their own. They're fully oxidised (In at +3), so no cation dopes them, and they have no carriers. A learned potential cooled each from a melt, at 30 K/ps from 1,900 to 700 K, at no pressure. 6 more of this film's cells were dropped for beginning to crystallise. r²SCAN relaxed the cells to zero pressure, though a cube keeps a shear stress, mostly of 1 to 2 GPa, and aged them: it put a vacancy (neutral, and +2) or a proton at each O, or a hydride beside each metal atom, relaxed, undid that and relaxed again, and kept forms that were over 0.04 eV lower with no O–O or metal–metal bond. A wider search can still find lower ones. A sputtered or ALD film isn't made so, and its structure may differ.", "known_errors": "The following tests are of the same methods in amorphous In–Ga–Zn oxides, and not in this film. In six cells of different compositions, r²SCAN's search for the proton went on with more starts at every O and about 70% more hops, which lowered the lowest site in one, by 0.06 eV. An anneal by a learned potential, of 32 ps at up to 900 K, then led to a deeper site in two, by 0.12 and 0.18 eV (9 and 15% of the long-range barrier), or in all six, by up to 0.5, if changes that span the cell count. None of those cells was of lowered density. Some of a site's depth in a hybrid may be a gain of the film's that r²SCAN lacks. The remaining tests were of defects at single sites in such films. Forms in five compositions were relaxed again in cells eight times as large, in r²SCAN at the lower cutoff and with no new search. Some bare vacancies then gave their electrons to the band, and fell by 0.4 to 1.5 eV (30% of r²SCAN's gap or more), so the small cell can hold forms that a film wouldn't. They were all three neutral ones whose filled level lay within 0.3 eV of the conduction edge, three of 13 from there to 0.7, and seven of nine at +1 within 0.6, but none of 13 deeper forms. With electrons kept at the defect, 39 levels moved by 0.05 eV (root mean square; 4% of that gap), and 81 formation energies by 0.06, but 20 others, in which more than five atoms move over 0.5 Å, by 0.18 (15%). At the same structures, 16 r²SCAN levels differed in VASP by 0.04 eV, and 40 formation energies by 0.07 (root mean squares; 3 and 5% of the gap). From each method's conduction edge, 29 levels lay on average 0.57 eV higher in r²SCAN than in the RPA with G₀W₀'s edge, and 0.40 higher in HSE06 (19 and 14% of G₀W₀'s gap). DD-PBE0's and HISS's differed from the RPA's by 2 and 5% of it (root mean squares), though their gaps are 17% wider. Those tests were made before the hydroxyl was searched at −1. With about twice the starts its energy stayed within 0.05 eV at 17 of 24 sites, fell at six, by up to 0.3 eV (about 25% of r²SCAN's gap), and rose at one, by 0.4. A site then also starts from the whole cell's other minima, which lowered about one in eight, by a median of 0.3 eV and up to 1.2. Others may be missed by as much. In cells eight times as large, 20 forms with two electrons trapped beside one H were relaxed again too. Five of the nine whose filled level lay over r²SCAN's conduction edge or within 0.3 eV of it gave them to the band, but none of 11 deeper ones. With their electrons kept, their levels moved by 0.05 eV (root mean square; 3% of r²SCAN's gap). With the hydroxyl, 13 r²SCAN levels differed in VASP by 0.02 eV (2% of the gap), and 11 lay on average 0.57 eV over the RPA's, HSE06's 0.36 over, DD-PBE0's 0.04 under and HISS's 0.06 over (19, 12, 1 and 2% of G₀W₀'s gap). The correction for images puts its whole charge at the H, which by a model of two point charges lowers its level by about 0.02 eV.", "lab_check": "Nothing that this method gives for defects in this film has been checked against measurements. Against six measured amorphous oxides with Sn or Mg, HSE06's gaps were on average 31% too narrow, and HISS's and DD-PBE0's 12 and 15% off (root mean squares). What follows is of the same method in oxides of In, Ga and Zn alone. We found no measured thermodynamic level or formation energy of this defect in an amorphous film, so those and their trends with composition are unchecked. r²SCAN and HSE06 make H a shallow donor in crystalline ZnO, In₂O₃ and β-Ga₂O₃, as H or muonium is observed to be, while DD-PBE0 and HISS put its (+1/−1) level 0.3 eV under β-Ga₂O₃'s conduction edge. In dense amorphous InGaZnO₄ each method makes the lowest H⁺ stabler than the lowest H⁻ up to the conduction edge, in all eight cells, and in HSE06 no neutral atom was stable at any of 58 sites, as measured carriers and muons imply. A hydroxyl beside two trapped electrons, which was searched after that check, is stabler than the cell's lowest H⁺ at the edge in one of them in DD-PBE0 and HISS, and in none in r²SCAN or HSE06. With no bar set, H⁻'s filled level there (at the 50 or so sites where it stood out from the valence band) was on average 27% shallower in HSE06 than a measured state that grows with H but may be OH's, and 3 to 6% deeper in HISS and DD-PBE0. Five of hydrogen's harmonic wavenumbers in crystalline ZnO and In₂O₃ were 5.3% from measured ones in r²SCAN (root mean square, with the stretches' anharmonicity taken out), which just misses our bar of 5%. HSE06's gap of amorphous InGaZnO₄ is 21% under measured ones, and DD-PBE0's and HISS's are 8 to 9% over.", "cell": {"name": "cell 4", "atoms": "In60 O90", "side_Å": 12.58, "film's_density_g/cm³": 7.01, "defects_per_cm³": "5e+20"}, "table_in_r²SCAN": {"columns": "the O and its metals; and at its lowest minimum, H's distances to that O and to the next in Å, the furthest move of an atom of the film in Å, and the energy. Energies are in eV, over the table's lowest.", "rows": ["60 In4 0.971 2.12 0.4 0.64", "61 In3 1.017 1.50 0.6 0.00", "62 In3 1.003 1.63 0.9 0.33", "63 In4 0.975 2.44 0.3 0.72", "64 In4 0.975 2.33 0.5 1.20", "65 In4 1.024 1.56 0.5 1.62", "66 In4 1.020 1.57 0.5 0.78", "67 In4 1.023 1.54 1.0 0.71", "68 In4 0.977 2.02 0.5 0.68", "69 In4 0.967 2.29 1.2 0.82", "70 In4 0.974 2.12 1.2 0.53", "71 In4 0.981 1.87 0.7 1.42", "72 In3 0.977 2.00 0.3 0.56", "73 In4 0.988 1.85 0.5 1.21", "74 In4 1.007 1.58 0.6 0.65", "75 In4 1.010 1.59 0.6 1.25", "76 In4 0.985 1.71 0.6 0.97", "77 In3 0.998 1.73 0.2 0.07", "78 In5 1.002 1.58 0.7 0.54", "79 In4 0.980 2.15 0.7 0.87", "80 In4 1.036 1.43 0.5 0.71", "81 In4 0.984 1.84 0.3 1.31", "82 In4 1.013 1.51 0.6 0.34", "83 In4 1.009 1.63 0.6 0.69", "84 In4 0.989 1.78 0.5 1.00", "85 In4 0.971 1.96 1.0 0.97", "86 In4 1.015 1.57 0.5 0.67", "87 In3 0.983 1.99 0.3 0.70", "88 In4 0.984 1.80 1.1 0.86", "89 In4 0.972 2.18 0.5 0.95", "90 In4 0.990 1.79 0.5 1.20", "91 In3 0.979 1.84 0.7 0.39", "93 In4 0.981 1.99 0.5 1.11", "94 In4 0.968 2.55 1.0 1.09", "95 In4 0.974 2.02 0.4 1.35", "96 In4 0.969 2.17 0.9 0.68", "97 In3 0.990 1.69 0.3 0.73", "98 In4 1.008 1.63 0.8 1.06", "101 In4 0.977 1.92 0.7 1.13", "102 In4 0.980 1.99 0.4 0.98", "103 In4 0.997 1.62 0.9 0.38", "104 In3 0.964 2.16 0.2 0.65", "105 In3 0.983 1.85 1.2 0.30", "106 In4 0.989 1.82 0.8 0.91", "107 In4 1.016 1.58 1.0 0.43", "108 In4 0.993 1.79 0.6 1.06", "109 In4 1.030 1.51 0.9 1.06", "110 In4 0.986 1.81 1.3 0.97", "111 In4 0.975 1.93 0.8 0.60", "112 In4 0.973 2.22 0.9 0.96", "113 In3 1.009 1.73 1.2 0.82", "114 In4 0.973 2.13 0.3 0.63", "115 In3 0.972 2.18 0.6 0.27", "116 In4 0.979 2.06 0.9 0.88", "117 In4 1.024 1.61 0.7 0.88", "118 In4 0.982 1.96 1.2 0.81", "119 In3 1.011 1.70 0.4 0.28", "120 In4 0.976 2.00 0.4 1.20", "121 In4 1.078 1.37 1.5 0.73", "122 In3 0.972 2.44 0.3 0.16", "123 In3 1.003 1.65 0.5 0.31", "124 In4 1.008 1.71 0.9 0.93", "125 In4 0.999 1.67 0.7 1.32", "126 In4 1.005 1.66 0.6 1.21", "127 In4 0.967 2.39 0.2 0.84", "128 In4 1.018 1.56 0.4 1.05", "129 In3 0.994 1.69 1.1 0.39", "130 In4 0.983 1.76 0.7 0.84", "131 In4 0.982 1.85 0.9 0.84", "132 In3 0.978 2.25 0.3 0.81", "133 In4 1.023 1.50 0.4 1.28", "134 In4 0.978 2.24 0.5 1.27", "135 In4 0.979 1.96 0.5 0.84", "136 In4 0.981 1.79 1.1 0.11", "137 In4 1.009 1.68 0.6 0.78", "138 In4 1.036 1.51 0.7 0.76", "139 In3 1.003 1.59 0.7 0.89", "140 In3 0.980 1.76 0.2 0.86", "141 In3 0.977 1.87 0.6 0.76", "142 In4 1.023 1.53 0.5 0.79", "143 In4 0.993 1.77 0.9 0.73", "144 In4 0.991 1.83 0.7 0.77", "145 In3 0.968 2.12 0.4 0.38", "146 In4 1.003 1.64 1.1 0.92", "147 In4 1.051 1.45 0.8 1.00", "148 In4 0.977 2.13 0.6 0.95", "149 In4 1.008 1.57 0.9 0.97"], "mean_eV": 0.81, "standard_deviation_eV": 0.32, "mean_by_metals_eV": {"In3": "0.48 at 20 sites", "In4": "0.91 at 66 sites"}}, "O_on_which_no_minimum_was_kept": {"In4": 3}, "cell's_gap_eV": {"r²SCAN": 1.0, "HSE06": 1.93, "DD-PBE0": 2.51, "HISS": 2.87, "HSE06, relaxed": 1.99}, "lowest_at_charge_+1": [{"site": "O 61 (In3)", "its_metals_in_the_perfect_film_(and_how_many_O_each_has)": "In at 2.05 Å (6 O), In at 2.09 Å (5 O), In at 2.21 Å (6 O)", "hydrogen_is": "a hydroxyl", "hydrogen": [{"nearest_O_Å": 1.016, "next_O_Å": 1.5, "between_those_O_Å": 2.52, "nearest_O's_metals": "In at 2.12 Å (6 O), In at 2.16 Å (5 O), In at 2.41 Å (6 O)", "Bader_charge_e": 0.63}], "H's_wavenumbers_cm⁻¹": [2666, 1158, 1066], "film's_change": {"furthest_move": "O by 0.54 Å", "move_over_0.5_Å": "2 O", "bonds_broken": "1 In–O", "bonds_made": "1 In–O"}, "atoms_within_3.5_Å_xyz": "H 0.00 0.00 0.00; O -0.26 0.03 -0.98; O 0.38 -0.05 1.45; In -1.59 1.60 -1.49; In -0.75 -1.92 -1.77; In -1.83 0.04 2.03; In 2.33 1.42 0.45; In 0.47 -2.40 1.58; O 2.87 -0.14 -0.88; In 1.50 0.59 -2.54; O -2.90 0.89 0.31; O -1.61 -2.00 1.69; O 0.42 -3.09 -0.49; O 1.23 -1.50 -2.60; O -1.06 3.12 -0.04; O 1.92 2.37 -1.52", "formation_energy_eV": {"r²SCAN": -1.76, "HSE06": -1.76, "DD-PBE0": -1.49, "HISS": -1.53, "HSE06, relaxed": -1.73}}, {"site": "O 61 (In3)", "its_metals_in_the_perfect_film_(and_how_many_O_each_has)": "In at 2.05 Å (6 O), In at 2.09 Å (5 O), In at 2.21 Å (6 O)", "hydrogen_is": "a hydroxyl", "hydrogen": [{"nearest_O_Å": 1.016, "next_O_Å": 1.52, "between_those_O_Å": 2.53, "nearest_O's_metals": "In at 2.12 Å (6 O), In at 2.16 Å (5 O), In at 2.42 Å (6 O)", "Bader_charge_e": 0.63}], "H's_wavenumbers_cm⁻¹": [2661, 1150, 1072], "film's_change": {"furthest_move": "In by 0.34 Å"}, "atoms_within_3.5_Å_xyz": "H 0.00 0.00 0.00; O -0.26 0.02 -0.98; O 0.42 -0.03 1.46; In -1.63 1.54 -1.52; In -0.71 -1.94 -1.80; In -1.80 0.04 2.06; In 2.32 1.42 0.44; In 0.51 -2.39 1.59; In 1.49 0.59 -2.54; O 2.87 -0.14 -0.90; O -2.88 0.87 0.31; O -1.56 -2.00 1.75; O 0.46 -3.09 -0.49; O 1.24 -1.50 -2.62; O -1.07 3.09 -0.06; O 1.93 2.38 -1.53", "formation_energy_eV": {"r²SCAN": -1.74, "HSE06": -1.68, "DD-PBE0": -1.42, "HISS": -1.4, "HSE06, relaxed": -1.73}, "notes": ["Converging it again in HSE06 moved an atom by 0.5 Å, to the same structure as another site, so the two count once in relaxed HSE06."]}, {"site": "O 77 (In3)", "its_metals_in_the_perfect_film_(and_how_many_O_each_has)": "In at 2.02 Å (5 O), In at 2.12 Å (6 O), In at 2.15 Å (6 O)", "hydrogen_is": "a hydroxyl", "hydrogen": [{"nearest_O_Å": 0.998, "next_O_Å": 1.73, "between_those_O_Å": 2.72, "nearest_O's_metals": "In at 2.11 Å (5 O), In at 2.26 Å (6 O), In at 2.36 Å (6 O)", "Bader_charge_e": 0.62}], "H's_wavenumbers_cm⁻¹": [3088, 1157, 1001], "film's_change": {"furthest_move": "O by 0.23 Å"}, "atoms_within_3.5_Å_xyz": "H 0.00 0.00 0.00; O 0.02 0.95 0.29; O -0.21 -1.55 -0.75; O 2.32 -0.56 0.73; In 0.01 2.08 -1.49; O 0.05 -0.38 2.68; In 1.57 1.05 1.94; O -1.86 0.98 -1.81; In -1.61 1.24 1.97; In -1.78 -2.21 0.45; In 2.60 0.08 -1.42; In -1.46 -1.10 -2.49; O 1.07 -0.17 -2.93; O -2.67 -0.71 1.61; In 1.54 -2.18 1.97", "formation_energy_eV": {"r²SCAN": -1.69, "HSE06": -1.58, "DD-PBE0": -1.33, "HISS": -1.24, "HSE06, relaxed": -1.56}}, {"site": "O 122 (In3)", "its_metals_in_the_perfect_film_(and_how_many_O_each_has)": "In at 2.09 Å (6 O), In at 2.13 Å (6 O), In at 2.21 Å (6 O)", "hydrogen_is": "a hydroxyl", "hydrogen": [{"nearest_O_Å": 0.972, "next_O_Å": 2.44, "between_those_O_Å": 3.4, "nearest_O's_metals": "In at 2.28 Å (6 O), In at 2.31 Å (6 O), In at 2.41 Å (6 O)", "Bader_charge_e": 0.57}], "H's_wavenumbers_cm⁻¹": [3635, 832, 752], "film's_change": {"furthest_move": "O by 0.28 Å"}, "atoms_within_3.5_Å_xyz": "H 0.00 0.00 0.00; O -0.90 0.25 0.28; O 2.00 -0.84 -1.12; In -2.23 -0.97 -1.12; In -1.49 2.36 -0.44; O -0.03 2.13 -1.90; O -0.71 -1.04 -2.61; In 1.90 1.25 -1.82; In -1.23 0.83 2.59; O -1.65 -2.69 0.04; O 0.43 2.11 2.47; O -0.27 -0.95 3.26; O 3.05 1.58 -0.18; O -2.65 0.99 -2.04", "formation_energy_eV": {"r²SCAN": -1.6, "HSE06": -1.51, "DD-PBE0": -1.25, "HISS": -1.18, "HSE06, relaxed": -1.49}}], "lowest_H⁻_at_charge_−1,_from_158_starts": [{"hydrogen_is": "H on metal", "hydrogen": [{"nearest_O_Å": 2.511, "its_metals": "In at 1.73 Å (4 O), In at 2.02 Å (5 O)", "Bader_charge_e": -0.42}], "H's_wavenumbers_cm⁻¹": [1858, 757, 538], "film's_change": {"furthest_move": "O by 1.37 Å", "move_over_0.5_Å": "4 O and 2 In", "bonds_broken": "7 In–O", "bonds_made": "5 In–O"}, "atoms_within_3.5_Å_xyz": "H 0.00 0.00 0.00; In 0.45 -0.56 -1.58; In 0.83 1.09 1.48; O -1.33 1.04 1.86; O 0.58 -0.80 2.42; In -1.56 -1.28 1.73; O 0.89 2.63 0.07; O -0.83 -2.68 0.35; O -2.87 -0.41 0.11; O -1.69 1.74 -1.59; O 2.66 -0.29 -1.30; O -1.23 -1.39 -2.62; O 0.97 1.02 -2.91; O 1.17 -2.62 -1.61; In -2.82 1.75 0.20; O 3.02 1.09 1.22; In 0.07 2.80 -2.09", "formation_energy_eV": {"r²SCAN": 1.48, "HSE06": 1.39, "DD-PBE0": 1.13, "HISS": 0.98, "HSE06, relaxed": 1.33}}, {"hydrogen_is": "H on metal", "hydrogen": [{"nearest_O_Å": 2.443, "its_metals": "In at 1.77 Å (4 O), In at 2.23 Å (5 O)", "Bader_charge_e": -0.42}], "H's_wavenumbers_cm⁻¹": [1571, 776, 659], "film's_change": {"furthest_move": "O by 1.22 Å", "move_over_0.5_Å": "4 O", "bonds_broken": "2 In–O", "bonds_made": "2 In–O"}, "atoms_within_3.5_Å_xyz": "H 0.00 0.00 0.00; In -1.06 1.42 0.13; In -0.86 -1.62 -1.28; O 2.30 0.81 -0.05; O -1.11 -2.12 0.72; O 0.80 -0.91 -2.39; In -0.48 -0.95 2.47; O -1.81 0.02 -2.10; O -1.55 0.83 2.20; In 2.84 -0.97 0.79; O 0.07 2.89 1.29; O 1.65 -0.62 2.67; In 2.49 0.46 -2.21; O -1.53 2.68 -1.43; O -3.31 1.03 -0.11", "formation_energy_eV": {"r²SCAN": 1.55, "HSE06": 1.4, "DD-PBE0": 1.14, "HISS": 0.93, "HSE06, relaxed": 1.36}}], "level_(+1/−1)_with_H⁻_alone_at_−1,_from_the_conduction_edge_eV": {"r²SCAN": 1.62, "HSE06": 1.57, "DD-PBE0": 1.31, "HISS": 1.23, "HSE06, relaxed": 1.53}, "methods_agree_on_its_sign": true, "lowest_hydroxyls_beside_two_trapped_electrons_at_charge_−1,_from_330_starts": [{"hydrogen_is": "a hydroxyl", "hydrogen": [{"nearest_O_Å": 0.986, "next_O_Å": 1.89, "between_those_O_Å": 2.87, "nearest_O's_metals": "In at 2.21 Å (5 O), In at 2.29 Å (6 O), In at 2.30 Å (6 O)", "Bader_charge_e": 0.6}], "trapped_electrons": {"of_the_highest_filled_level": "In with 4 O has 17% (and gains 0.58 e), In with 5 O has 15% (and gains 0.43 e)", "closest_of_those_metals": "In–In at 2.89 Å, against 3.46 in the perfect film"}, "H's_wavenumbers_cm⁻¹": [3332, 1072, 964], "film's_change": {"furthest_move": "O by 2.23 Å", "move_over_0.5_Å": "14 O and 4 In", "bonds_broken": "14 In–O", "bonds_made": "12 In–O"}, "atoms_within_3.5_Å_xyz": "H 0.00 0.00 0.00; O 0.03 0.92 0.34; O -0.28 -1.73 -0.70; O 2.32 -0.77 0.76; O 0.71 0.34 -2.44; In -0.01 2.15 -1.50; In 1.60 0.85 2.01; O 0.03 -0.58 2.69; In -1.55 1.08 2.00; O -1.94 0.99 -1.77; In -1.17 -0.90 -2.51; In 2.61 0.07 -1.44; In -1.89 -2.43 0.44; In 1.23 -2.31 1.79; O -2.71 -0.88 1.61", "formation_energy_eV": {"r²SCAN": 0.58, "HSE06": 0.19, "DD-PBE0": -0.04, "HISS": -0.31, "HSE06, relaxed": 0.13}, "notes": ["Here, in r²SCAN, the highest filled level lies over the conduction edge or within 0.3 eV of it, so in a larger cell the band may take its electrons.", "It came from the search at a single site, whose runs are in that one's record.", "The film doesn't go back once this form is undone, but in r²SCAN stays 0.99 eV over where it began, which could hide a gain of its own."]}, {"hydrogen_is": "a hydroxyl", "hydrogen": [{"nearest_O_Å": 0.969, "next_O_Å": 2.49, "between_those_O_Å": 3.33, "nearest_O's_metals": "In at 2.11 Å (5 O), In at 2.22 Å (6 O), In at 2.44 Å (6 O)", "Bader_charge_e": 0.57}], "trapped_electrons": {"of_the_highest_filled_level": "In with 3 O has 26% (and gains 0.78 e)"}, "H's_wavenumbers_cm⁻¹": [3695, 916, 525], "film's_change": {"furthest_move": "O by 1.14 Å", "move_over_0.5_Å": "4 O and 1 In", "bonds_broken": "5 In–O", "bonds_made": "3 In–O"}, "atoms_within_3.5_Å_xyz": "H 0.00 0.00 0.00; O 0.21 0.24 0.91; O 0.64 -1.40 -1.96; O -2.12 -1.38 0.12; In 2.30 0.54 0.96; In -1.68 -0.36 1.90; O -2.06 1.52 0.68; O 2.08 1.38 -0.91; O 0.25 -2.78 0.90; In 1.18 0.55 -2.68; O -1.48 0.08 -2.62; In -0.46 2.42 1.78; In -1.64 -1.92 -1.87; In 1.70 -2.60 -0.58; In -2.57 1.27 -1.40; O 3.17 -1.12 -0.08", "formation_energy_eV": {"r²SCAN": 0.99, "HSE06": 0.86, "DD-PBE0": 0.62, "HISS": 0.72}, "notes": ["Here, in r²SCAN, HSE06 and HISS, the highest filled level lies over the conduction edge or within 0.3 eV of it, so in a larger cell the band may take its electrons.", "Converging it again in HSE06 moved an atom by 2.3 Å, to another structure, whose energy is the one given."]}, {"hydrogen_is": "a hydroxyl", "hydrogen": [{"nearest_O_Å": 0.992, "next_O_Å": 1.78, "between_those_O_Å": 2.76, "nearest_O's_metals": "In at 2.20 Å (6 O), In at 2.31 Å (6 O), In at 2.42 Å (5 O)", "Bader_charge_e": 0.6}], "trapped_electrons": {"of_the_highest_filled_level": "In with 4 O has 16% (and gains 0.49 e), In with 5 O has 14% (and gains 0.39 e)", "closest_of_those_metals": "In–In at 3.16 Å, against 3.44 in the perfect film"}, "H's_wavenumbers_cm⁻¹": [3207, 1103, 944], "film's_change": {"furthest_move": "O by 2.33 Å", "move_over_0.5_Å": "4 O", "bonds_broken": "7 In–O", "bonds_made": "5 In–O"}, "atoms_within_3.5_Å_xyz": "H 0.00 0.00 0.00; O -0.96 -0.24 0.04; O 1.64 0.61 -0.29; In -1.48 1.90 -0.66; O 0.73 -0.82 2.29; In -1.39 -1.03 2.05; In 2.38 -0.99 0.74; In -0.78 -2.32 -1.19; O -0.48 1.27 -2.39; O 1.43 -2.17 -0.91; In 1.80 2.28 0.92; In 1.69 0.91 -2.42; O 0.21 3.12 -0.09; O -2.19 2.02 1.36; O -1.91 -2.70 0.76", "formation_energy_eV": {"r²SCAN": 1.08, "HSE06": 0.86, "DD-PBE0": 0.61, "HISS": 0.61, "HSE06, relaxed": 0.77}, "notes": ["Here, in r²SCAN and HSE06, the highest filled level lies over the conduction edge or within 0.3 eV of it, so in a larger cell the band may take its electrons.", "The film doesn't go back once this form is undone, but in r²SCAN stays 0.50 eV over where it began, which could hide a gain of its own."]}, {"hydrogen_is": "a hydroxyl", "hydrogen": [{"nearest_O_Å": 0.971, "next_O_Å": 2.12, "between_those_O_Å": 3.07, "nearest_O's_metals": "In at 2.14 Å (5 O), In at 2.17 Å (6 O)", "Bader_charge_e": 0.57}], "trapped_electrons": {"of_the_highest_filled_level": "In with 4 O has 19% (and gains 0.65 e), In with 4 O has 16% (and gains 0.45 e)", "closest_of_those_metals": "In–In at 2.76 Å, against 3.39 in the perfect film"}, "H's_wavenumbers_cm⁻¹": [3613, 996, 630], "film's_change": {"furthest_move": "O by 3.61 Å", "move_over_0.5_Å": "4 O and 3 In", "bonds_broken": "8 In–O", "bonds_made": "7 In–O"}, "atoms_within_3.5_Å_xyz": "H 0.00 0.00 0.00; O -0.16 -0.87 0.40; O -0.16 1.93 -0.86; In 1.60 -2.07 0.23; O 2.40 -0.47 -1.02; In -1.93 -0.77 1.65; O -1.09 -0.66 -2.41; In -1.91 1.16 -1.73; In 1.93 1.69 -1.23; O -2.83 0.78 0.39; O -1.03 1.10 2.67; O 2.31 2.06 0.87; In 1.15 -1.09 -2.83; In 0.77 2.20 2.26; In -2.05 -2.26 -1.56", "formation_energy_eV": {"r²SCAN": 1.03, "HSE06": 0.87, "DD-PBE0": 0.61, "HISS": 0.61, "HSE06, relaxed": 0.8}, "notes": ["Here, in r²SCAN, the highest filled level lies over the conduction edge or within 0.3 eV of it, so in a larger cell the band may take its electrons.", "The film doesn't go back once this form is undone, but in r²SCAN stays 1.83 eV over where it began, which could hide a gain of its own."]}], "that_level_with_the_lower_of_H⁻_and_a_hydroxyl_beside_two_trapped_electrons_eV": {"r²SCAN": 1.17, "HSE06": 0.98, "DD-PBE0": 0.73, "HISS": 0.61, "HSE06, relaxed": 0.93}, "methods_agree_on_that_one's_sign": true, "note_on_it": "In r²SCAN it rests on a shallow trap, whose electrons the band may take in a larger cell.", "notes": ["The defect was undone at 34 minima of charge +1, and the film gained under 0.05 eV at each."], "run_times": ["rough r²SCAN relaxations of a search, in our DFT code, 161 runs (150 to 151 atoms): 67 to 2,445 s each on 4 vCPUs (AMD EPYC, Intel Xeon).", "r²SCAN single points at the search's sites, with the search for lower states, in our DFT code, 4 runs (151 atoms): 50 to 92 s each on one H100.", "r²SCAN relaxation and single point, in our DFT code, 15 runs (150 to 151 atoms): 122 to 654 s each on 8 vCPUs (AMD EPYC, Intel Xeon).", "single points in HSE06, DD-PBE0, HISS, with the search for lower states, in our DFT code, 30 runs (150 to 151 atoms): 33 to 77 s each on one H100.", "HSE06 relaxation and single point, in our DFT code, 13 runs (150 to 151 atoms): 20 to 40 s each on one H100.", "single points in r²SCAN, HSE06, DD-PBE0, HISS, with the search for lower states, in our DFT code (150 atoms): 2,304 s on 32 vCPUs (AMD EPYC).", "single points in HSE06, with the search for lower states, in our DFT code (150 atoms): 655 s on 32 vCPUs (AMD EPYC).", "the whole cell's rough r²SCAN force constants, by finite differences, in our DFT code, 22 runs (151 atoms): 104 to 152 s each on one H100.", "r²SCAN saddle search and single point, in our DFT code, 17 runs (151 atoms): 173 to 638 s each on 8 vCPUs (AMD EPYC, Intel Xeon).", "HSE06 saddle search and single point, in our DFT code, 17 runs (151 atoms): 28 to 57 s each on one H100.", "the molecule H₂ in each method, in our DFT code (2 atoms): 105 s on 8 vCPUs (AMD EPYC).", "r²SCAN force constants by finite differences, in our DFT code, 10 runs (151 atoms): 274 to 1,168 s each on 8 vCPUs (AMD EPYC, Intel Xeon)."]}